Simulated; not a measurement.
{"material": "amorphous SiO₂/largely crystalline HfO₂ with an oxide layer of 75% Tc and 25% Be", "family": "dipole layers between amorphous silica and largely crystalline hafnia", "design": {"dopant": "Be", "codopant": "Tc", "share": 75}, "added_cations_1e14_per_cm2": {"Be": 1.81, "Tc": 5.44}, "method": "Learned potentials made this structure. NEP89 quenched the two films, and PET-MAD relaxed them, and then, with every mass set to 25 u, melted the middle of the stack at 5000 K, held it at 3200 K for 4.5 ps, cooled it to 1400 K in 9 ps and then to 100 K, and relaxed it. r²SCAN at 500 eV (PAW, Γ point, dipole correction) then relaxed it for up to 12 steps, towards 0.12 eV/Å. Atoms tagged 0 stayed where the potentials put them, and those tagged 2 moved as one body. The undoped stacks' and crystalline oxides' values were calculated beforehand in the DFT code, with the same PAW files. A threshold shift is the vacuum step of a blank, which is the same stack with a layer of HfO₂, less this stack's. In trials with Tc alone, no chain of bonds joined the silica to the hafnia in 8 of 11 cells. The shift of such a cell is that of two separate faces with the oxide between them, and not of a bonded gate stack.", "check_against_measurements": "This method missed its check: for six elements, differences between mean shifts were 0.32 V off, where 0.25 was allowed and predicting no change gives 0.44. That supports a large change's direction, and not its size. The other quantities are unchecked. No measured shift was compared for Be. No measured shift was compared for Tc.", "limits": "There is no silicon channel, gate metal or fixed charge, and the layer was put at the interface by hand. The potentials have no explicit long-range electrostatics. PET-MAD's energies favour large dipoles more than r²SCAN's do, so it probably exaggerates differences between layers. The slab's free faces can set its gap. The melt's height is fixed by an assumed volume for each oxide, which the added thickness mostly repeats.", "note": "This is one small glass. Its step scatters from glass to glass by 0.6 to 1.2 V, depending on the layer, so only the mean of many is a prediction. A state's shares are as the DFT code divides it among the atoms, and another division would give other shares.", "zero_of_the_shifts": "The blank only adds HfO₂ to HfO₂, which should shift nothing, yet its vacuum step lies 0.26 ± 0.05 V from that of the stack with no layer, for an unknown cause. So the zero of these shifts is unsure by about that much, and those from the blank were mostly more negative than the measured ones.", "r2SCAN": {"vacuum_step_hafnia_less_silica_eV": -2.238, "slab_gap_eV": 1.023, "highest_filled_state_shares": {"O": 0.94, "Si": 0.04, "Hf": 0.0, "Be": 0.01, "Tc": 0.01}, "lowest_empty_state_shares": {"O": 0.46, "Si": 0.03, "Hf": 0.0, "Be": 0.0, "Tc": 0.51}, "threshold_shift_V": 0.714, "largest_force_left_eV_per_angstrom": 0.666, "dopants": {"Be": {"effective_coordination_number": 2.77, "oxygen_bond_angstrom": 1.524, "share_of_its_oxygens_on_Si": 0.67, "share_of_its_oxygens_on_Hf": 0.17}, "Tc": {"effective_coordination_number": 3.97, "oxygen_bond_angstrom": 1.734, "share_of_its_oxygens_on_Si": 0.2, "share_of_its_oxygens_on_Hf": 0.28}}, "Si_O_Si_bridges": 44, "oxygens_on_one_Si": 9, "O_O_bonds": 0}, "structure_from_the_learned_potentials": {"cell_angstrom": [10.5, 10.5, 31.0], "elements": "O Si Si O O O Si O O O O Si O Si Si O Si Si O O O Si Si O O O O O O O O O Si O O O Si Si O O O Si O O O O Si O Si O Si O O O O Si O O Si Si O O Si Si O O Si O Si O O O Hf O O Hf O O Hf O O O Hf Hf Hf O O Hf O O Hf O O Hf O O O Hf O O O O O O Hf Hf O O O O O O O O O O O Hf Hf O O O O O O Hf Hf O O Hf O O Hf Hf Hf O O O O Hf O Hf Hf Hf Be Tc Be O O O O O O O Tc Tc O O O O O O Tc O O O O Tc O O O O Tc O O", "tags": "1101111001111010111110111011011110010100000000110000011001111100100100001221221122211221221112221111111221112112122212211121221222112222211112211111111111111111111111111111111", "positions_angstrom": [[1.478, 2.473, 9.553], [1.668, 7.977, 9.242], [0.545, 3.571, 8.745], [0.566, 2.581, 12.007], [0.195, 4.659, 9.891], [8.611, 9.426, 19.589], [4.707, 1.804, 11.778], [4.433, 6.752, 5.158], [5.133, 9.379, 5.654], [8.413, 9.264, 10.386], [4.84, 5.484, 9.371], [10.387, 6.114, 10.586], [6.692, 6.045, 17.956], [8.955, 9.348, 6.794], [5.576, 10.018, 13.422], [5.259, 4.156, 5.214], [1.477, 7.14, 12.965], [6.977, 8.642, 10.931], [1.26, 8.677, 12.436], [4.944, 1.191, 10.28], [8.597, 1.648, 12.857], [8.358, 6.497, 8.048], [2.431, 9.47, 11.602], [6.089, 2.472, 12.35], [3.338, 2.698, 11.597], [4.256, 7.725, 7.595], [8.822, 6.222, 9.581], [2.898, 6.971, 13.672], [6.817, 6.023, 7.972], [4.497, 0.623, 12.866], [1.108, 6.102, 11.787], [6.565, 9.235, 12.376], [5.858, 0.254, 9.347], [9.848, 2.943, 7.77], [9.446, 10.3, 8.008], [3.815, 8.895, 12.174], [4.066, 5.213, 5.592], [1.865, 2.094, 11.126], [5.896, 3.523, 7.624], [5.955, 1.586, 5.698], [10.474, 4.151, 5.481], [6.244, 3.152, 6.078], [1.408, 8.662, 7.831], [2.59, 8.597, 5.59], [10.284, 9.016, 5.869], [8.441, 7.936, 7.368], [7.134, 1.95, 13.543], [9.596, 1.206, 10.414], [6.064, 0.06, 6.312], [7.864, 3.404, 5.892], [1.165, 8.214, 6.298], [2.559, 4.74, 5.144], [1.379, 4.453, 7.647], [7.354, 0.878, 9.303], [2.039, 0.532, 11.505], [1.242, 4.994, 6.096], [0.971, 6.608, 6.127], [2.51, 6.597, 9.156], [9.508, 2.263, 11.677], [8.772, 0.126, 9.51], [5.892, 9.212, 9.862], [6.928, 4.278, 10.005], [9.262, 3.897, 6.556], [3.867, 6.323, 8.385], [2.465, 9.084, 10.037], [5.434, 0.229, 7.812], [4.122, 8.143, 5.997], [0.279, 7.536, 9.886], [6.134, 4.733, 8.685], [9.126, 5.378, 7.198], [7.634, 10.082, 6.155], [3.843, 5.244, 7.191], [0.553, 7.404, 20.511], [5.572, 7.627, 24.039], [5.571, 10.35, 23.846], [9.492, 4.753, 18.272], [9.072, 7.627, 24.038], [7.324, 5.141, 25.8], [8.918, 5.066, 21.595], [7.481, 9.086, 21.895], [9.074, 10.35, 23.846], [0.321, 2.7, 25.85], [9.072, 3.848, 25.427], [5.631, 4.891, 21.783], [3.836, 2.098, 20.518], [3.821, 5.141, 25.801], [9.07, 2.376, 24.038], [3.838, 7.264, 20.255], [3.821, 7.949, 25.853], [7.322, 2.699, 25.856], [5.829, 10.108, 21.811], [0.317, 6.255, 22.196], [8.519, 4.365, 16.645], [9.073, 9.097, 25.429], [0.322, 7.949, 25.852], [0.323, 10.392, 25.803], [0.153, 3.253, 18.533], [0.494, 2.316, 20.217], [8.268, 4.021, 19.728], [4.767, 6.849, 15.945], [4.86, 8.729, 20.925], [5.002, 1.668, 15.829], [8.269, 6.341, 14.881], [0.321, 5.142, 25.801], [2.073, 3.847, 25.427], [9.003, 10.294, 21.692], [3.802, 6.216, 22.148], [6.658, 0.506, 14.162], [7.322, 10.39, 25.803], [5.68, 1.037, 20.363], [10.129, 4.343, 14.465], [9.074, 5.101, 23.843], [3.751, 0.779, 22.142], [2.073, 10.35, 23.846], [5.573, 5.101, 23.845], [5.573, 2.376, 24.04], [5.343, 9.79, 17.111], [5.573, 3.848, 25.428], [7.322, 6.512, 24.327], [10.461, 6.027, 16.829], [0.357, 1.028, 22.18], [0.422, 8.305, 18.562], [2.073, 2.375, 24.038], [9.556, 6.164, 19.888], [3.822, 2.7, 25.854], [3.822, 1.261, 24.329], [7.316, 2.317, 20.455], [7.323, 7.949, 25.855], [2.071, 5.101, 23.844], [2.072, 9.097, 25.428], [7.237, 3.026, 14.696], [5.381, 5.937, 20.083], [0.321, 6.511, 24.326], [5.573, 9.097, 25.429], [0.321, 1.261, 24.328], [2.072, 7.627, 24.036], [3.822, 10.391, 25.804], [4.061, 1.616, 18.356], [7.278, 3.663, 21.944], [1.9, 10.2, 21.748], [2.3, 8.55, 20.703], [7.321, 1.261, 24.329], [3.822, 6.512, 24.327], [2.118, 4.759, 21.704], [7.35, 3.652, 16.016], [5.602, 4.823, 18.364], [3.885, 8.094, 13.452], [7.316, 6.17, 22.196], [2.061, 6.068, 20.162], [6.814, 5.096, 12.732], [3.946, 7.897, 18.241], [9.104, 1.377, 20.276], [3.994, 3.601, 21.954], [6.89, 7.006, 11.024], [7.721, 5.288, 11.37], [5.359, 1.066, 17.336], [9.228, 6.141, 11.89], [8.581, 8.499, 16.94], [8.745, 3.712, 11.441], [9.997, 0.286, 17.578], [2.695, 8.664, 16.007], [0.166, 3.796, 21.557], [9.835, 5.826, 15.172], [6.917, 1.444, 17.953], [6.092, 3.666, 17.122], [0.083, 9.032, 21.636], [4.033, 5.211, 17.929], [9.513, 9.266, 18.114], [0.344, 6.96, 14.212], [5.556, 3.503, 19.798], [2.055, 0.912, 20.16], [4.866, 8.936, 14.446], [4.234, 8.31, 16.54], [7.396, 1.122, 22.214], [2.295, 3.389, 20.211]]}, "structure_after_r2SCAN": {"cell_angstrom": [10.5, 10.5, 31.0], "elements": "O Si Si O O O Si O O O O Si O Si Si O Si Si O O O Si Si O O O O O O O O O Si O O O Si Si O O O Si O O O O Si O Si O Si O O O O Si O O Si Si O O Si Si O O Si O Si O O O Hf O O Hf O O Hf O O O Hf Hf Hf O O Hf O O Hf O O Hf O O O Hf O O O O O O Hf Hf O O O O O O O O O O O Hf Hf O O O O O O Hf Hf O O Hf O O Hf Hf Hf O O O O Hf O Hf Hf Hf Be Tc Be O O O O O O O Tc Tc O O O O O O Tc O O O O Tc O O O O Tc O O", "tags": "1101111001111010111110111011011110010100000000110000011001111100100100001221221122211221221112221111111221112112122212211121221222112222211112211111111111111111111111111111111", "positions_angstrom": [[1.496, 2.495, 9.562], [1.683, 7.967, 9.224], [0.545, 3.571, 8.745], [0.574, 2.542, 12.021], [0.169, 4.648, 9.889], [9.238, 9.653, 19.315], [4.71, 1.819, 11.805], [4.433, 6.752, 5.158], [5.133, 9.379, 5.654], [8.432, 9.267, 10.386], [4.842, 5.485, 9.372], [10.396, 6.121, 10.548], [6.833, 6.256, 17.569], [8.955, 9.348, 6.794], [5.589, 10.049, 13.399], [5.259, 4.156, 5.214], [1.513, 7.154, 12.883], [6.998, 8.654, 10.934], [1.346, 8.695, 12.36], [4.974, 1.178, 10.324], [8.585, 1.557, 12.816], [8.358, 6.497, 8.048], [2.504, 9.492, 11.529], [6.091, 2.473, 12.407], [3.347, 2.712, 11.617], [4.256, 7.725, 7.595], [8.818, 6.221, 9.587], [2.951, 6.949, 13.547], [6.817, 6.023, 7.972], [4.479, 0.641, 12.902], [1.117, 6.096, 11.74], [6.609, 9.309, 12.373], [5.866, 0.254, 9.347], [9.848, 2.943, 7.77], [9.446, 10.3, 8.008], [3.907, 8.93, 12.094], [4.066, 5.213, 5.592], [1.882, 2.11, 11.122], [5.896, 3.523, 7.624], [5.955, 1.586, 5.698], [10.474, 4.151, 5.481], [6.244, 3.152, 6.078], [1.408, 8.662, 7.831], [2.59, 8.597, 5.59], [10.284, 9.016, 5.869], [8.441, 7.936, 7.368], [7.173, 1.947, 13.564], [9.608, 1.218, 10.389], [6.064, 0.06, 6.312], [7.864, 3.404, 5.892], [1.165, 8.214, 6.298], [2.559, 4.74, 5.144], [1.379, 4.453, 7.647], [7.36, 0.876, 9.308], [2.088, 0.541, 11.446], [1.242, 4.994, 6.096], [0.971, 6.608, 6.127], [2.501, 6.576, 9.15], [9.513, 2.234, 11.679], [8.78, 0.126, 9.501], [5.91, 9.21, 9.865], [6.902, 4.325, 10.044], [9.262, 3.897, 6.556], [3.867, 6.323, 8.385], [2.524, 9.067, 9.987], [5.434, 0.229, 7.812], [4.122, 8.143, 5.997], [0.283, 7.554, 9.871], [6.134, 4.733, 8.685], [9.126, 5.378, 7.198], [7.634, 10.082, 6.155], [3.843, 5.244, 7.191], [0.995, 7.594, 20.363], [6.023, 7.808, 23.866], [6.022, 10.531, 23.673], [9.871, 4.958, 18.136], [9.523, 7.808, 23.865], [7.775, 5.322, 25.628], [9.355, 5.269, 21.438], [7.938, 9.302, 21.605], [9.525, 10.531, 23.674], [0.772, 2.881, 25.678], [9.523, 4.029, 25.255], [6.056, 5.103, 21.6], [4.284, 2.301, 20.364], [4.272, 5.322, 25.628], [9.521, 2.557, 23.865], [4.268, 7.485, 20.091], [4.272, 8.13, 25.68], [7.772, 2.88, 25.683], [6.274, 10.314, 21.613], [0.764, 6.442, 22.03], [8.814, 4.519, 16.536], [9.524, 9.278, 25.256], [0.773, 8.13, 25.679], [0.774, 10.573, 25.63], [0.571, 3.507, 18.37], [0.944, 2.487, 19.997], [8.639, 4.271, 19.599], [4.63, 6.77, 15.716], [5.323, 8.967, 20.651], [4.866, 2.201, 15.561], [8.317, 6.514, 14.881], [0.772, 5.323, 25.628], [2.524, 4.028, 25.254], [9.459, 10.504, 21.498], [4.29, 6.439, 21.959], [6.607, 0.538, 14.236], [7.773, 10.571, 25.63], [6.151, 1.261, 20.186], [10.159, 4.49, 14.308], [9.525, 5.282, 23.67], [4.219, 0.962, 21.977], [2.524, 10.531, 23.673], [6.024, 5.282, 23.672], [6.024, 2.557, 23.867], [4.841, 10.091, 16.649], [6.024, 4.029, 25.255], [7.772, 6.693, 24.154], [10.659, 6.252, 16.68], [0.806, 1.232, 21.997], [1.018, 8.438, 18.377], [2.524, 2.556, 23.865], [10.0, 6.368, 19.724], [4.273, 2.881, 25.681], [4.273, 1.442, 24.156], [7.737, 2.561, 20.38], [7.774, 8.13, 25.682], [2.522, 5.282, 23.672], [2.523, 9.278, 25.256], [7.432, 3.034, 14.685], [5.812, 6.145, 19.842], [0.772, 6.692, 24.154], [6.024, 9.278, 25.256], [0.772, 1.442, 24.155], [2.522, 7.808, 23.863], [4.273, 10.572, 25.631], [4.423, 1.913, 18.233], [7.723, 3.871, 21.861], [2.351, 10.408, 21.589], [2.752, 8.725, 20.607], [7.772, 1.442, 24.156], [4.272, 6.693, 24.154], [2.532, 4.932, 21.527], [7.673, 3.687, 15.981], [5.912, 5.001, 18.201], [3.946, 8.03, 13.289], [7.746, 6.375, 22.006], [2.505, 6.258, 20.006], [6.862, 5.117, 12.752], [4.214, 7.993, 18.003], [9.507, 1.618, 20.111], [4.408, 3.812, 21.813], [6.91, 7.024, 11.079], [7.76, 5.286, 11.376], [5.327, 1.277, 16.878], [9.252, 6.164, 11.867], [9.487, 9.236, 16.542], [8.75, 3.694, 11.486], [11.019, 0.669, 17.831], [2.55, 8.466, 15.915], [0.591, 3.982, 21.356], [9.879, 5.943, 15.086], [6.98, 1.248, 17.194], [6.502, 3.708, 17.152], [0.528, 9.242, 21.459], [4.311, 5.178, 17.766], [10.305, 9.639, 17.948], [0.371, 7.078, 14.107], [5.98, 3.737, 19.744], [2.522, 1.096, 20.004], [4.874, 8.873, 14.368], [4.16, 8.269, 16.261], [7.839, 1.31, 22.066], [2.723, 3.569, 20.052]]}, "run_times": ["melt and quench of 2 cells with the learned potential PET-MAD, 64 runs (175 atoms): 2,237 to 7,540 s each on 4 vCPUs (AMD EPYC, Intel Xeon).", "r²SCAN relaxation, 126 runs (175 atoms): 213 to 1,659 s each on 16 vCPUs (AMD EPYC, Intel Xeon).", "HSE06 single point, 3 runs (175 atoms): 982 to 1,616 s each on 16 vCPUs (AMD EPYC, Intel Xeon)."]}